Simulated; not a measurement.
{"formula": "Ga6Cr4Se15", "space_group": "Cm", "property": "relaxed structure and formation energy", "method": {"name": "r²SCAN", "program": "dft", "known_error": "On compounds other than oxides and halides in our tests, it missed measured formation enthalpies by 0.06 eV per atom and volumes by 1.6% on average. Its competing phases and elements may have used any of our builds. Put on one zero, their energies agreed within 0.13 meV per atom in nine of ten, but about one magnetic run in fifty ended in another state."}, "notes": ["A learned potential took the relaxation's first steps, and DFT finished it. No distortion of lower symmetry was looked for, except any that an order of spins or orbitals brings, so the crystal may be unstable against one.", "The hull is built from a list of measured and predicted phases of these elements, in the same method. Most of those were relaxed by a learned potential and then loosely by DFT, which in a few left the potential's cell as it was.", "In our tests the cohesive energies of 22 transition metals missed by 0.4 eV per atom on average, and a compound carries its elements' errors in proportion.", "A label such as Ga1 counts that element's sites, in the structure's order.", "r²SCAN can choose the wrong magnetic order, or give one to a crystal that really has none."], "caution": "Some of these results are doubtful; see the notes after them.", "values": {"formation_energy_eV_per_atom": -0.711, "energy_above_hull_meV_per_atom": 66, "cohesive_energy_eV_per_atom": 3.47, "band_gap_eV": 0.21, "gap_is_direct": false, "least_direct_gap_eV": 0.29, "density_g_per_cm3": 5.09, "volume_Å3_per_atom": 23.61, "magnetic_order": "ferromagnetic", "kind_of_order_is_decided_in_this_method": false, "net_moment_μB_per_formula_unit": 12.0, "dimensions_of_bonding": 3, "is_polar": true, "nearest_neighbours_Å": {"Ga–Se": 2.32, "Cr–Se": 2.48}, "neighbours": {"Ga1, Ga2 and Ga3": "4 Se at 2.32 to 2.44 Å [GaSe₄ tetrahedron, angles 99 to 118°]", "Cr1 and Cr3": "6 Se at 2.48 to 2.63 Å [CrSe₆ octahedron, angles 81 to 100°]", "Cr2": "6 Se (2 at 2.59, 2 at 2.64 and 2 at 2.65 Å) [CrSe₆ octahedron, angles 80 to 99°]", "Se1, Se3, Se7 and Se8": "2 Ga at 2.37 to 2.43 Å and 1 Cr at 2.59 to 2.65 Å", "Se2 and Se5": "3 Cr at 2.48 to 2.57 Å", "Se4": "2 Ga at 2.32 Å (102° apart)", "Se6 and Se10": "1 Ga at 2.42 to 2.43 Å and 3 Cr at 2.57 to 2.63 Å", "Se9": "3 Ga at 2.44 Å"}, "shortest_distances_of_other_pairs_Å": {"Ga–Cr": 3.39, "Cr–Cr": 3.59, "Ga–Ga": 3.61}, "lowest_mixture_of_other_formulas": [{"formula": "GaCrSe3", "space_group": "Pnma", "share_of_atoms": 0.8, "formation_energy_eV_per_atom": -0.795, "structure_is_from": "the Materials Project"}, {"formula": "Ga2Se3", "space_group": "Cc", "share_of_atoms": 0.2, "formation_energy_eV_per_atom": -0.704, "structure_is_from": "the Materials Project"}], "energy_above_that_mixture_meV_per_atom": 66}, "structure": {"cell": {"a": 6.657, "b": 11.403, "c": 15.801, "beta": 100.17}, "sites": [["Ga", "4b", 0, 0.1583, 0], ["Ga", "4b", 0.0209, 0.3326, 0.4785], ["Ga", "4b", 0.2587, 0.169, 0.7964], ["Cr", "2a", 0.2769, 0, 0.2399], ["Cr", "2a", 0.3853, 0, 0.6363], ["Cr", "4b", 0.2784, 0.3428, 0.2388], ["Se", "2a", 0.0916, 0, 0.7243], ["Se", "2a", 0.5706, 0, 0.1545], ["Se", "2a", 0.6869, 0, 0.5528], ["Se", "2a", 0.8092, 0, 0.9378], ["Se", "2a", 0.98, 0, 0.3233], ["Se", "4b", 0.0764, 0.1679, 0.1558], ["Se", "4b", 0.0752, 0.3472, 0.7488], ["Se", "4b", 0.1977, 0.1496, 0.5211], ["Se", "4b", 0.3306, 0.1572, 0.9533], ["Se", "4b", 0.4815, 0.1679, 0.323]], "relaxed_in": "r²SCAN", "before_relaxation": {"source": "a calculated one from the Alexandria database", "space_group": "Cm", "cell": {"a": 6.708, "b": 11.493, "c": 15.933, "beta": 100.35}, "sites": [["Ga", "4b", 0, 0.159, 0], ["Ga", "4b", 0.0247, 0.3323, 0.478], ["Ga", "4b", 0.2594, 0.1693, 0.7949], ["Cr", "2a", 0.2813, 0, 0.2393], ["Cr", "2a", 0.3874, 0, 0.6352], ["Cr", "4b", 0.2824, 0.3432, 0.2384], ["Se", "2a", 0.0933, 0, 0.7208], ["Se", "2a", 0.576, 0, 0.1556], ["Se", "2a", 0.6897, 0, 0.5543], ["Se", "2a", 0.8036, 0, 0.9398], ["Se", "2a", 0.9847, 0, 0.3211], ["Se", "4b", 0.0806, 0.1685, 0.1573], ["Se", "4b", 0.0808, 0.351, 0.7504], ["Se", "4b", 0.1971, 0.1464, 0.5179], ["Se", "4b", 0.3318, 0.1551, 0.9534], ["Se", "4b", 0.4846, 0.1678, 0.3206]]}}, "notes_on_the_results": {"notes": ["Through its 4 Se, Ga1 shares corners with 5 Ga (Ga–Se–Ga 102 to 107°) and 3 Cr. Through its 4 Se, Ga2 shares an edge with 1 Cr, and corners with 3 Ga (Ga–Se–Ga 105°) and 4 Cr. Through its 4 Se, Ga3 shares an edge with 1 Cr, and corners with 5 Ga (Ga–Se–Ga 105 to 106°) and 1 Cr. Through their 6 Se, Cr1 and Cr3 each share edges with 6 Cr, and corners with 4 Ga. Through its 6 Se, Cr2 shares edges with 4 Ga, and corners with 4 Ga.", "The formation energy is relative to α-Ga, antiferromagnetic bcc Cr and trigonal Se.", "No other structure of this formula was found to lie lower.", "The magnetic order is undecided, since the lowest states are too close to rank with confidence.", "The band gap is indirect, from the zone-boundary point k = (0, 1, 0) to the zone-boundary point k = (0.5, 0.5, 0). Both edges of the gap belong to the majority spin. The least direct gap within one spin lies at the zone-boundary point k = (0, 1, 0.5). Here k is in the reciprocal axes of the conventional cell.", "Calculated moments can open a gap as narrow as this crystal's in one that is really a metal, as r²SCAN's do in TaSe₂, though a real gap may also be wider."]}, "run_times": {"relaxation_and_ground_state": ["The learned potential PET-OMat, first guess at the structure, which DFT may not use (25 atoms): 13 s on 4 vCPUs (AMD EPYC).", "r²SCAN single point, 30 runs (spin-polarised): from 15 s (25 atoms, 32 k-points, light settings) to 95 s (100 atoms, 8 k-points, light settings) on 16 vCPUs, summing to 17 min.", "r²SCAN relaxation (25 atoms, 45 k-points, spin-polarised, 6 steps): 82 s on 16 vCPUs (AMD EPYC).", "r²SCAN single point with band energies, 2 runs (25 atoms, 72 k-points, spin-polarised): 2.1 min (bands at 61 k-points) and 4.5 min (bands at 78 k-points) on 16 vCPUs.", "Together these used 6.8 vCPU-hours."]}}